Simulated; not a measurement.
{"formula": "Pd7P3", "space_group": "R-3", "property": "surface energy and work function", "of": {"face": "(1 0 -1 1)", "termination": "P, with 2 Pd at 0.37 Å beneath it as cut"}, "method": {"name": "r²SCAN on a slab", "program": "dft"}, "notes": ["The cut breaks 23.9 Pd–P (2.30 to 2.75 Å) and 17.9 Pd–Pd (2.78 to 2.99 Å) bonds per nm², for the two new faces together.", "The slab is bare and stoichiometric. A learned potential (PET-OMat) chose its cut and starting positions, from which r²SCAN relaxed it."], "caution": "Some of these results are doubtful; see the notes after them.", "structure": {"cell": {"a": 11.983, "c": 7.127}, "sites": [["Pd", "6c", 0, 0, 0.1987], ["Pd", "18f", 0.0306, 0.2364, 0.3819], ["Pd", "18f", 0.072, 0.5735, 0.6516], ["P", "18f", 0.0089, 0.1931, 0.7177]], "relaxed_in": "r²SCAN", "starting_structure": "a measured one from the Crystallography Open Database", "slab": {"atoms": 40, "thickness_A": 11.8, "surface_cell": {"a": 7.32, "b": 7.32, "gamma": 110.0}}}, "values": {"surface_energy_J_per_m2": null, "work_function_eV": null}, "ground_state": {"method": "r²SCAN", "program": "dft", "energy_above_hull_meV_per_atom": 5, "magnetic_order": "none"}, "notes_on_the_results": {"notes": ["More than 3.5 Å below the face, neighbouring atoms move 0.8 Å against each other as the slab relaxes, so it may no longer be a piece of this crystal. So its figures are unreliable, and none is given as a value.", "The remaining notes are on the crystal's structure and ground state.", "The crystal's relaxation began in space group R3 with 20 atoms in the primitive cell, and ended within 0.03 Å of the higher symmetry of space group R-3."], "on_the_method": {"known_error": "None applies, since it gives no value."}}, "run_times": {"this_property": ["The learned potential PET-OMat, first guess at the structure, which DFT may not use (20 atoms): 9 s on 4 vCPUs (Intel Xeon).", "The learned potential PET-OMat, screening and relaxations of candidate slabs, 5 runs: from 1.7 min (at most 112 atoms, 1 face) to 7.7 min (at most 112 atoms, 14 faces) on 16 vCPUs (AMD EPYC), summing to 16 min.", "r²SCAN relaxation in a fixed cell, 6 runs (cell with vacuum): from 82 s (40 atoms, 30 k-points, 5 steps) to 11 min (100 atoms, 10 k-points, 13 steps) on 16 vCPUs (Intel Xeon), summing to 25 min.", "r²SCAN single point, 9 runs: from 1.7 min (40 atoms, 64 k-points, cell with vacuum) to 7.6 min (100 atoms, 24 k-points, cell with vacuum) on 16 vCPUs (Intel Xeon), summing to 30 min.", "Together these used 19 vCPU-hours.", "These runs were for 6 cuts of its faces together."]}}